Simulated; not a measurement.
{"formula": "LiBaHf2F11", "space_group": "I4/m", "property": "spin–orbit splittings at the band edges", "method": {"name": "r²SCAN with spin–orbit coupling", "program": "dft", "known_error": "In our tests on 11 semiconductors with no atom heavier than tellurium, r²SCAN's split-off energies were typically 5% under the measured ones (in Carrier and Wei, arXiv:cond-mat/0403409), while its gaps are usually too narrow, and its spin splittings have had only one test against measurement (Sakano et al., arXiv:1205.3005)."}, "notes": ["The bands, and so the gap, were made self-consistent with spin–orbit coupling, with no atom moved.", "The crystal has an inversion, which with time reversal keeps every level twofold, so no band's spins are split.", "The remaining notes are on the crystal's structure and ground state.", "The gap of a halide in r²SCAN is typically 25 to 35% too narrow, by our tests."], "structure": {"cell": {"a": 8.152, "c": 11.242}, "sites": [["Li", "4d", 0, 0.5, 0.25], ["Ba", "4e", 0, 0, 0.1929], ["Hf", "8h", 0.215, 0.3635, 0], ["F", "4c", 0, 0.5, 0], ["F", "8h", 0.12, 0.8123, 0], ["F", "16i", 0.0734, 0.2055, 0.3958], ["F", "16i", 0.1111, 0.3257, 0.1637]], "relaxed_in": "r²SCAN", "starting_structure": "a guess, made by putting other elements into another crystal's structure, and relaxing or resizing it with learned potentials"}, "values": {"r²SCAN_gap_without_the_coupling_eV": 7.44, "r²SCAN_gap_with_the_coupling_eV": 7.42, "valence_top_at": "Γ", "conduction_bottom_at": "Γ", "valence_spin_splitting_meV": 0, "valence_spin_splitting_coefficient_α_eV_Å": 0, "conduction_spin_splitting_meV": 0, "conduction_spin_splitting_coefficient_α_eV_Å": 0}, "ground_state": {"method": "r²SCAN", "program": "dft", "energy_above_hull_meV_per_atom": 0, "magnetic_order": "none"}, "notes_on_the_results": {"notes": ["Without the coupling, neither edge is a threefold level that lies clear of the other bands, so no split-off energy is given."]}, "run_times": {"this_property": ["r²SCAN+SOC single point with band energies (30 atoms, 3×3×3 k-mesh, with a search for the band edges over many further k-points): 31 s on 16 vCPUs (Intel Xeon)."]}}